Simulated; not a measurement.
{"formula": "PdSnAs2", "space_group": "C2/m", "property": "plasma frequency and Fermi velocity", "method": {"name": "r²SCAN", "program": "The DFT code and BoltzTraP2 26.3.1", "known_error": "In our tests on 28 metals, its plasma frequencies missed the measured ones by 13% in the median and were mostly too high, most of all in the magnets Fe and FeSn, at 1.7 and 2.6 times the measured."}, "notes": ["BoltzTraP2 interpolated the bands from 684 irreducible k-points. The sums over the Fermi surface are at 300 K, without spin–orbit coupling. The plasma frequency is Drude's, unscreened. All electrons are taken to have one mean free path λ, which isn't calculated. Correlations that make electrons heavier are left out."], "values": {"plasma_frequency_eV": 5.34, "rms_fermi_velocity_1e5_m_per_s": 8.59, "resistivity_times_mean_free_path_1e-16_ohm_m2": 16.0, "lowest_plasma_frequency_eV": 3.59, "highest_plasma_frequency_eV": 6.12, "resistivity_times_mean_free_path_along_best_axis_1e-16_ohm_m2": 12.6, "resistivity_times_mean_free_path_along_worst_axis_1e-16_ohm_m2": 28.6}, "structure": {"cell": {"a": 11.522, "b": 3.631, "c": 4.178, "beta": 108.08}, "sites": [["Pd", "2a", 0, 0, 0], ["Sn", "2d", 0, 0.5, 0.5], ["As", "4i", 0.2273, 0, 0.1702]], "relaxed_in": "r²SCAN", "starting_structure": "a calculated one from the Alexandria database"}, "ground_state": {"method": "r²SCAN", "program": "dft", "energy_above_hull_meV_per_atom": 62, "magnetic_order": "none"}, "notes_on_the_results": {"notes": ["The plasma frequency is 6.12 eV at 9° from c, 5.92 along b and 3.59 at 9° from the normal to the bc plane, with a root mean square of 5.34. On their own k-mesh, these sums have 0.31 states per eV and atom at the Fermi level.", "The resistivity times λ is 12.6 × 10⁻¹⁶ Ω m² at 12° from c, 13.6 along b and 28.6 at 12° from the normal to the bc plane, with a harmonic mean of 16.0."]}, "run_times": {"this_property": ["r²SCAN single point with band energies, 2 runs (4 atoms, 576 k-points): 20 s (bands at 320 k-points) and 22 s (bands at 264 k-points) on 4 vCPUs (AMD EPYC).", "r²SCAN single point with band energies (4 atoms, 576 k-points, bands at 684 k-points): 9 s on 16 vCPUs (AMD EPYC).", "BoltzTraP2, band interpolation and Boltzmann transport, 2 runs (4 atoms, 4 bands): 7 s (264 irreducible k-points) and 10 s (684 irreducible k-points) on 4 vCPUs (AMD EPYC).", "Together these used 6.3 vCPU-minutes."]}}